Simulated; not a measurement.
{"formula": "HfMn6Ge6", "space_group": "P6/mmm", "property": "dilute substitutional solute", "of": {"solute": "B", "on_the_site_of": "Ge"}, "method": {"name": "r²SCAN supercell, relaxed in a fixed cell and corrected for its strain", "program": "dft", "known_error": "In pure non-magnetic metals, plain r²SCAN missed 22 measured heats of solution by 0.13 eV on average and up to 0.5, 32 changes of volume by 0.6 Å³ and up to 3.8, with transition metals' the worst, and 18 bindings with a vacancy by 0.07 eV and up to 0.2, and all three heats at saturation were 0.3 to 0.7 eV too high; no compound was checked; no magnet was checked in this functional."}, "notes": ["An element's sites are numbered in the order in which the structure lists them.", "The values leave out spin–orbit coupling.", "The remaining notes are on the crystal's structure and ground state.", "r²SCAN can give a metal moments that are too large, or that the real one lacks, and can choose the wrong order."], "caution": "Some of these results are doubtful; see the notes after them.", "structure": {"cell": {"a": 5.092, "c": 8.13}, "sites": [["Hf", "1a", 0, 0, 0], ["Mn", "6i", 0.5, 0, 0.2492], ["Ge", "2c", "1/3", "2/3", 0], ["Ge", "2d", "1/3", "2/3", 0.5], ["Ge", "2e", 0, 0, 0.3387]], "relaxed_in": "r²SCAN", "starting_structure": "a calculated one from the Materials Project"}, "values": {"replaces": "Ge", "site": ["Ge", "2c", "1/3", "2/3", 0], "heat_of_solution_from_its_element_eV": 1.08, "chemical_potential_of_the_replaced_atom_for_that_heat_from_its_element_eV": 0.0, "heat_of_solution_at_saturation_eV": 1.89, "change_of_volume_Å3_per_solute_atom": -9.8}, "ground_state": {"method": "r²SCAN", "program": "dft", "energy_above_hull_meV_per_atom": 6, "magnetic_order": "antiferromagnetic"}, "notes_on_the_results": {"notes": ["One atom of B took the place of one of Ge in an antiferromagnetic supercell of 104 atoms that repeats every 10.2 Å, and the atoms were relaxed in the fixed cell. Each of three unlike sites was calculated.", "Its heat of solution on Ge1 is 1.08 eV, counted from α-rhombohedral B (space group R-3m). That is for the growth of the host that favours the solute most, with a chemical potential, counted from the element at 0 K, of 0.00 eV for Ge, in equilibrium with elemental Ge. The heat would be 1.61 eV on Ge2 and 1.98 eV on Ge3. At saturation the heat on Ge1 is 1.89 eV, with chemical potentials, counted from the elements at 0 K, of −0.81 eV for B and 0.00 eV for Ge, in equilibrium with elemental Ge, solid Mn₅Ge₃ from the Materials Project, solid HfMnGe from the Materials Project and solid HfB₂ from the Materials Project. The higher the heat at saturation, the less dissolves there. The other elements' sites weren't calculated, and may be cheaper.", "With the B on Ge1, relaxing moves the nearest atoms: 6 Mn by 0.12 Å inwards; 3 Hf by 0.12 Å inwards; 3 Ge by 0.03 Å outwards. The B stays on the site, and as nearest neighbours has 6 Mn at 2.38 Å, 3 Hf at 2.82 Å and 3 Ge at 2.97 Å. By the cell's stress and the host's bulk modulus, each atom of B would shrink the crystal by 9.8 Å³, or 69% of a mean atom's volume. For the fixed cell's strain, 0.02 eV has been taken off its energy there. For a large misfit, larger cells changed the heats by up to 0.2 eV in our three tests, and may change them by more. The B has next to no moment.", "On Ge2 the B would change the volume by −7.8 Å³, has a moment of 0.29 μB, and has 6 Mn at 2.39 Å and 3 Ge at 2.95 Å. On Ge3 it would change the volume by −7.3 Å³, has a moment of 0.28 μB, and has 1 Hf at 2.45 Å, 1 Ge at 2.55 Å and 6 Mn at 2.56 Å.", "No site between the atoms was calculated, and B usually prefers one in a metal. Each cell was relaxed again after the B had been pushed 0.3 Å off its place, so that no symmetry could hold it. That gained no more than 0.02 eV. A lower form may still have been missed. Zero-point motion and the entropy of vibrations are left out."]}, "run_times": {"this_property": ["Choice of a supercell: 2 s on 16 vCPUs (AMD EPYC).", "r²SCAN single point (26 atoms, 576 k-points, spin-polarised): 2.2 min on 4 vCPUs (AMD EPYC 9R45).", "r²SCAN single point, 5 runs (spin-polarised): from 61 s (26 atoms, 576 k-points) to 9.7 min (104 atoms, 144 k-points) on 16 vCPUs (AMD EPYC), summing to 28 min.", "r²SCAN relaxation in a fixed cell, 9 runs (104 atoms, 18 k-points, spin-polarised): from 2.7 min to 13 min (both of those: 5 steps) on 16 vCPUs (AMD EPYC), summing to 50 min.", "Together these used 21 vCPU-hours.", "Its runs, timed or not, include those on the perfect crystal, but not any shared ones behind its elements' energies and its competing phases."]}}